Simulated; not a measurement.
{"formula": "FeNi2Zn", "space_group": "Cmmm", "property": "orbital make-up of the electronic states", "method": {"name": "r²SCAN, with Löwdin's projections of the states", "program": "our DFT code", "known_error": "In our tests on 61 crystals, our DFT code and VASP agreed within 0.05 eV on a centre and 1 point on a share nine times in ten, but another choice of orbitals often changes a share by 10 to 60% of itself, and typically moves a centre by 0.1 eV, or by 0.3 for an early metal's d and 0.7 for a metal's p."}, "notes": ["Our DFT code projects the states on free atoms' orbitals, made orthogonal by Löwdin's method, and our own script averages over energy, so counts and shares are approximate.", "A shell's centre is the mean energy of the middle 80% of its filled states, over all its element's atoms, and its marks are the means around their 10% and 90% points. Its count includes its share of the bonds, so a formally empty shell has one too.", "In our tests against measurement (in arXiv:1505.05245 and arXiv:2007.11150), r²SCAN put the d states of Zn and Cd 1.6 to 3.2 eV too high.", "Energies are from the Fermi level, and states are counted down to −12 eV, or −17 for Zn 3d. A shell may have gaps between its marks, so its centre is a mean and needn't be a level. Weight in a distant band can pull a mark far out, and the centre too.", "Densities of states are of both spins, and are converged to about 5%, except beside narrow peaks and in dips. Those at the Fermi level are averaged over about 0.1 eV, so beside a steep edge they take in its tail.", "The rest of the states lies in shells that aren't named, such as most elements' outer s, or in no orbital, as between the atoms. Most metals' empty p shells aren't projected on, so their neighbours' counts and shares take in part of that weight.", "The remaining notes are on the crystal's structure and ground state.", "r²SCAN puts the magnetic metals Cr, Fe and Co too low in energy beside many of their compounds, so one that has been made can seem unstable, most of all where that element is among its competing phases.", "r²SCAN can give a metal moments that are too large, or that the real one lacks, and can choose the wrong order."], "caution": "The crystal's structure or ground state is in some doubt; see the notes after the results.", "structure": {"cell": {"a": 5.33, "b": 6.488, "c": 2.667}, "sites": [["Fe", "2a", 0, 0, 0], ["Ni", "4f", 0.25, 0.25, 0.5], ["Zn", "2b", 0.5, 0, 0]], "relaxed_in": "r²SCAN", "starting_structure": "a calculated one from the Alexandria database"}, "values": {"filled_shells": {"Fe 3d": {"electrons_per_atom": 6.6, "centre_eV": -3.47, "lower_mark_eV": -5.2, "upper_mark_eV": -1.2}, "Ni 3d": {"electrons_per_atom": 8.9, "centre_eV": -2.28, "lower_mark_eV": -4.0, "upper_mark_eV": -1.1}, "Zn 3d": {"electrons_per_atom": 10.0, "centre_eV": -7.5, "lower_mark_eV": -7.9, "upper_mark_eV": -6.8}}, "states_at_the_fermi_level_per_eV_per_atom": 0.46, "mean_states_per_eV_per_atom_in_ranges_from_the_fermi_level": {"−1.5 to 0 eV": 0.86, "−0.3 to 0 eV": 0.5, "0 to 0.3 eV": 0.64, "0 to 1.5 eV": 0.75}, "shares_at_the_fermi_level_percent": {"Ni 3d": 39, "Fe 3d": 35, "Zn 3d": 1, "the rest": 26}, "states_at_the_fermi_level_per_eV_per_atom_of_its_element": {"Fe 3d": 0.64, "Ni 3d": 0.35, "Zn 3d": 0.009}}, "ground_state": {"method": "r²SCAN", "program": "our DFT code", "energy_above_hull_meV_per_atom": 53, "magnetic_order": "ferromagnetic"}, "notes_on_the_results": {"notes": ["Within 1.5 eV of the Fermi level the density of states, per eV and atom and averaged over about 0.1 eV, is highest (1.91) at the lower end of that range. Within 1.5 eV of the Fermi level it is lowest (0.46) at the upper end of that range.", "The remaining notes are on the crystal's structure and ground state.", "Another structure of this formula, one from Alexandria in space group P4/mmm, lies 26 meV per atom below the crystal."]}, "run_times": {"this_property": ["Our DFT code, r²SCAN single point with density of states (4 atoms, 1,053 k-points, 6,144-point k-mesh for the density of states, spin-polarised): 29 s on 16 vCPUs (Intel Xeon)."]}}